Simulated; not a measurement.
{"formula": "FeSO4·H2O", "space_group": "C2/c", "property": "relaxed structure and ground state", "method": {"name": "AM05", "program": "VASP 6.6.1", "in_general": "The crystal is relaxed with density functional theory in VASP, a plane-wave PAW code, using AM05, a GGA functional, with spin. DFT starts from a learned potential's guess (PET-MAD or PET-OMat) where that lies near the starting structure, and from the starting structure too where the guess goes far. A few collinear magnetic orders are tried wherever a moment survives, and the relaxation keeps the starting symmetry unless such an order lowers it. All this is at 0 K, for perfectly ordered crystals, without zero-point energy, spin–orbit coupling, a Hubbard U or long-range dispersion forces. VASP gives the energies, forces and stresses, and our own optimiser moves the atoms and the cell, with the stress corrected for the finite cutoff.", "caveats": ["The ground state's runs didn't search the filling of the open d or f shell, so a state of lower energy, perhaps with a gap, may have been missed."]}, "structure": {"cell": {"a": 6.81, "b": 7.866, "c": 7.615, "beta": 115.03}, "sites": [["Fe", "4c", 0.25, 0.25, 0], ["H", "8f", 0.0924, 0.0435, 0.708], ["S", "4e", 0, 0.418, 0.25], ["O", "4e", 0, 0.8826, 0.25], ["O", "8f", 0.0181, 0.3116, 0.0981], ["O", "8f", 0.1976, 0.4702, 0.8378]], "relaxed_in": "AM05", "starting_structure": "a measured one from the Crystallography Open Database", "before_relaxation": {"space_group": "C2/c", "cell": {"a": 7.116, "b": 7.518, "c": 7.599, "beta": 116.31}, "sites": [["Fe", "4c", 0.25, 0.25, 0], ["H", "8f", 0.0475, 0.0166, 0.6871], ["S", "4e", 0, 0.3962, 0.25], ["O", "4e", 0, 0.8989, 0.25], ["O", "8f", 0.0289, 0.2839, 0.1058], ["O", "8f", 0.1868, 0.4918, 0.8499]]}}, "values": {"volume_Å3_per_atom": 10.27, "density_g_per_cm3": 3.05, "band_gap_eV": 0.1, "least_direct_gap_eV": 0.1, "magnetic_order": "antiferromagnetic", "net_spin_moment_μB_per_formula_unit": 0.0, "largest_atomic_spin_moment_μB": 3.33}, "measured": ["Measured at 298 K: a = 7.116 Å, b = 7.518 Å, c = 7.599 Å and β = 116.31° (Kaduk, Acta Crystallographica B, 2002; COD 2103101). The relaxed volume is 1.4% larger. In the measured cell, the relaxed fractional coordinates put every atom but H within 0.23 Å of its measured place, and every H within 0.36 Å. A measured place of H is often rough, above all where it was found with X-rays, which hardly see H and put it too near the atom that it is bonded to."], "notes_on_the_results": {"notes": ["Relaxed FeSO₄·H₂O: space group C2/c, 18 atoms in the primitive cell, 10.27 Å³ per atom, 3.05 g/cm³", "Neighbours: Fe has 6 O (4 at 2.07 and 2 at 2.21 Å) [FeO₆ octahedron, angles 87 to 93°]. H has 1 O at 1.00 Å, and faces 1 O at 1.71 Å (O–H···O 162°). S has 4 O (2 at 1.47 and 2 at 1.51 Å). O1 has 2 H at 1.00 Å (109° apart) and 2 Fe at 2.21 Å (Fe–O–Fe 124°). O2 has 1 S at 1.47 Å and 1 Fe at 2.07 Å (S–O–Fe 138°). O3 has 1 S at 1.51 Å and 1 Fe at 2.07 Å (S–O–Fe 131°). The shortest Fe–Fe distance is 3.89 Å.", "DFT ends in this structure both from the starting structure and from a learned potential's guess.", "Elemental S couldn't be calculated in AM05, so there is no formation energy.", "Elemental O couldn't be calculated in AM05, so there is no formation energy.", "Magnetism: antiferromagnetic, with no net moment. Spins are opposed in all of the Fe–Fe pairs at 3.89 Å and in all at 5.20 Å. The spins form alternating (100) layers, 3.1 Å apart. The moments within atomic spheres, whose radii are about 0.4 of each atom's shortest bond and so grow with it, are Fe ±3.33 μB.", "This is the lowest state found from ten collinear starts. On the structure relaxed from parallel spins, rougher runs with fewer k-points give the states these energies in meV per Fe, by the share of Fe–Fe pairs that are opposed: this order (all at 3.86 Å and all at 5.22 Å), −6.9; none at 3.86 Å and half at 5.22 Å, −3.4; none at 3.86 Å and all at 5.22 Å, −0.7; parallel, 0. With each relaxed and with the full k-points, this state lies 14.7 meV per Fe below parallel spins. The list leaves out further states, from +0.1 up.", "Band gap (AM05): 0.10 eV, direct. That is in the zone of the magnetic cell, which is twice as large as the crystal's primitive cell and folds its bands."]}, "run_times": {"this_calculation": ["VASP, AM05 single point, 18 runs: from 50 s (18 atoms, 32 k-points, spin-polarised, light settings) to 5.8 h (72 atoms, 24 k-points, spin-polarised, light settings) on 32 vCPUs (AMD EPYC), summing to 9.8 h.", "The learned potential PET-OMat, finite-difference Hessian to precondition DFT's relaxation, 3 runs: from 10 s (18 atoms) to 16 s (36 atoms) on 4 vCPUs (AMD EPYC), summing to 37 s.", "VASP, AM05 relaxation, 3 runs (spin-polarised): from 14 min (18 atoms, 135 k-points, 4 steps) to 43 min (36 atoms, 60 k-points, 4 steps) on 32 vCPUs (AMD EPYC), summing to 94 min.", "VASP, AM05 single point with band energies (36 atoms, 144 k-points, bands at 142 k-points, spin-polarised): 62 min on 32 vCPUs (AMD EPYC).", "Together these used 398 vCPU-hours."]}}